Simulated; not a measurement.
{"formula": "Ca2YTe3", "space_group": "Immm", "property": "optical response and colour of a metal", "method": {"name": "r²SCAN+rVV10", "program": "dft", "known_error": "In our tests on 21 metals, its reflectance near 633 nm missed the measured one by 4 percentage points in the median, but by 19 to 28 in copper, TiN and AuAl₂, and in an earlier test by 38 in VN."}, "notes": ["The spectrum is that of independent particles, without local fields or spin–orbit coupling. The free electrons' damping isn't calculated, but taken as 0.1 eV. The transitions between bands are smeared by 0.1 eV, and their lifetimes, which would smooth peaks and dips, are left out.", "A reflectance is a flat surface's at normal incidence, and the colour is that of its mirror reflection in daylight. They and ε are means over polarisations. The film is free-standing and has that mean ε, and the sunlight is AM1.5G. The sphere is far smaller than the wavelength, and a value for a range is a mean over photon energy.", "The lowest plasmon is taken as the first energy at which ε₁ rises through zero with an ε₂ under 2, or under 5 if that zero is sharp. The strongest peak of energy loss can lie far higher."], "structure": {"cell": {"a": 4.411, "b": 6.241, "c": 13.306}, "sites": [["Ca", "4i", 0, 0, 0.3322], ["Y", "2a", 0, 0, 0], ["Te", "2d", 0.5, 0, 0.5], ["Te", "4j", 0.5, 0, 0.1638]], "relaxed_in": "r²SCAN+rVV10", "starting_structure": "a calculated one from the Alexandria database"}, "values": {"unscreened_plasma_energy_of_free_electrons_eV": 3.43, "least_unscreened_plasma_energy_over_polarisations_eV": 3.06, "polarisation_of_plasmon_and_onset": "along a", "lowest_plasmon_eV": 1.45, "interband_onset_eV": null, "width_of_clear_window_above_plasmon_eV": 1.02, "reflectance_percent": {"450 nm": 22, "550 nm": 16, "633 nm": 12, "650 nm": 11}, "permittivity_at_633_nm": {"ε1": 4.1, "ε2": 0.83}, "interband_ε2": {"0.5 eV": 0.74, "0.75 eV": 0.34, "1 eV": 3.0, "1.25 eV": 1.2, "1.5 eV": 0.77, "2 eV": 0.69, "3 eV": 2.8, "5 eV": 8.3}, "colour_CIELAB": {"L*": 47, "a*": -1, "b*": -13, "C*": 13}, "sunlight_absorbed_by_an_opaque_piece_percent": 68, "daylight_through_a_10_nm_film_percent": 86, "width_of_hyperbolic_range_eV": 0.0, "absorption_of_a_small_sphere_in_water_um2_per_um3": {"400 to 700 nm": 3.6, "700 to 1350 nm": 20}, "mean_interband_ε2_from_800_to_2500_nm": 1.3}, "ground_state": {"method": "r²SCAN+rVV10", "program": "dft", "energy_above_hull_meV_per_atom": 29, "magnetic_order": "none"}, "notes_on_the_results": {"notes": ["The free electrons' plasma energy is 3.43 eV (3.7 along a, 3.5 along b and 3.1 along c). The plasmon is given for light polarised along a, where the crystal conducts best. With the transitions between bands, the lowest plasmon lies at 1.45 eV, where that polarisation's ε₁ rises through zero and ε₂, with the free electrons' part, is 0.68. By axis, the lowest plasmons are: 1.45 eV along a, 1.36 eV along b and none under 8 eV (a zero at 0.88 eV is too damped) along c.", "Up to 8 eV, the mean ε₂ of the transitions between bands has local peaks of 3.0 at 1.0 eV, 9.7 at 5.8 eV and 7.9 at 7.1 eV. For light polarised along a, the ε₂ of the transitions between bands is already over 1 at 0.3 eV, the lowest energy that is looked at, so no onset is given. But it falls under 1 higher up. Counting only energies below 5 eV, it stays there longest from 0.47 eV, and that stretch ends at 2.47 eV. It stays under 1 from the plasmon up to 2.47 eV, which is a clear window of 1.02 eV.", "At 633 nm, depending on the polarisation, it reflects 10% along a, 12% along b and 13% along c, a contrast of 3 points.", "Between 0.5 and 5 eV, a small sphere of it in water absorbs with its most prominent peak at 1.19 eV, where its cross-section for each volume is 70 μm² per μm³ and ε is −3.6 + 0.94i for the polarisation that absorbs most. The sphere's plasmon needs ε₁ near −3.5 and a small ε₂.", "From 6.10 eV to 6.48 eV, ε₁ is negative for one polarisation and positive for another, and that is the widest of several such stretches. But to count as hyperbolic it has to be larger in size than ε₂ in both, and no such range is 0.05 eV wide. Within that stretch it comes nearest at 6.20 eV, where ε is 0.56 + 7.9i along a, −0.82 + 9.1i along b and 0.28 + 7.8i along c."]}, "run_times": {"this_property": ["r²SCAN+rVV10 single point with independent-particle optics (6 atoms, 320 k-points, 160-point k-mesh for the optics, 107 bands, k·p interpolation between the k-points): 66 s on 4 vCPUs (AMD EPYC)."]}}